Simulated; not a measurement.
{"formula": "NiRh2Pt9", "space_group": "P4/mmm", "property": "plasma frequency and Fermi velocity", "method": {"name": "r²SCAN", "program": "The DFT code and BoltzTraP2 26.3.1", "known_error": "In our tests on 28 metals, its plasma frequencies missed the measured ones by 13% in the median and were mostly too high, most of all in the magnets Fe and FeSn, at 1.7 and 2.6 times the measured."}, "notes": ["BoltzTraP2 interpolated the bands from 5100 irreducible k-points. The sums over the Fermi surface are at 300 K, without spin–orbit coupling. The plasma frequency is Drude's, unscreened. All electrons are taken to have one mean free path λ, which isn't calculated. Correlations that make electrons heavier are left out.", "These are the figures of the magnetic order that is given, and can change much with that order.", "The remaining notes are on the crystal's structure and ground state.", "The magnetic orders were compared without spin–orbit coupling, which is strong on Rh, and can change which is lowest.", "r²SCAN can give a metal moments that are too large, or that the real one lacks, and can choose the wrong order."], "structure": {"cell": {"a": 3.889, "c": 11.72}, "sites": [["Ni", "1a", 0, 0, 0], ["Rh", "2g", 0, 0, 0.3308], ["Pt", "1c", 0.5, 0.5, 0], ["Pt", "2e", 0, 0.5, 0.5], ["Pt", "2h", 0.5, 0.5, 0.3312], ["Pt", "4i", 0, 0.5, 0.1626]], "relaxed_in": "r²SCAN", "starting_structure": "a calculated one from the Alexandria database"}, "values": {"plasma_frequency_eV": 6.04, "rms_fermi_velocity_1e5_m_per_s": 4.14, "resistivity_times_mean_free_path_1e-16_ohm_m2": 6.42, "lowest_plasma_frequency_eV": 5.52, "highest_plasma_frequency_eV": 6.29, "resistivity_times_mean_free_path_along_best_axis_1e-16_ohm_m2": 6.08, "resistivity_times_mean_free_path_along_worst_axis_1e-16_ohm_m2": 7.21, "spin_polarisation_of_current_percent": -8}, "ground_state": {"method": "r²SCAN", "program": "dft", "energy_above_hull_meV_per_atom": 11, "magnetic_order": "ferromagnetic"}, "notes_on_the_results": {"notes": ["The plasma frequency is 6.29 eV in the ab plane and 5.52 along c, with a root mean square of 6.04.", "The resistivity times λ is 6.08 × 10⁻¹⁶ Ω m² in the ab plane and 7.21 along c, with a harmonic mean of 6.42.", "The mean plasma frequency is 4.10 eV for the majority spin and 4.44 eV for the minority spin, which add in squares. In these sums the two spins have 0.45 and 0.75 states per eV and atom, with root-mean-square velocities of 4.58 and 3.85 × 10⁵ m/s. With one relaxation time, the current's spin polarisation is 8%, in favour of the minority spin."]}, "run_times": {"this_property": ["r²SCAN single point with band energies, 32 runs (12 atoms, 486 k-points, spin-polarised): from 26 s (bands at 56 k-points) to 60 s (bands at 340 k-points) on 16 vCPUs, summing to 23 min.", "BoltzTraP2, band interpolation and Boltzmann transport, 5 runs (12 atoms, 31 bands): from 9 s (56 irreducible k-points) to 39 s (1,836 irreducible k-points) on 4 vCPUs (AMD EPYC), summing to 89 s.", "BoltzTraP2, band interpolation and Boltzmann transport (12 atoms, 31 bands, 5,100 irreducible k-points): 2.4 min on 32 vCPUs (AMD EPYC).", "Together these used 7.6 vCPU-hours."]}}